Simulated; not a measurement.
{"formula": "CdZnSe2", "space_group": "R3m", "property": "point defect", "of": {"defect": "Al on Zn's site"}, "method": {"name": "HSE06 supercell at one k-point, with the atoms held where r²SCAN+rVV10 left them after a search in PBEsol, and corrected for its size", "program": "VASP 6.6.1, with our DFT code for the band gap and the permittivities, and pydefect 0.10.1 for the correction"}, "notes": ["Charges from +1 to −1 were calculated, in a supercell of 48 atoms whose images lie 11.0 Å apart. There, at one mean-value k-point, away from Γ, VASP relaxed eleven defect structures with PBEsol, and then, with r²SCAN+rVV10, the best at each charge that the defect held. A relaxation stops, often at its first step in the second functional, once it is predicted to gain under 4 meV more in the first or 8 meV in the second, and that gain is counted. One that runs out of steps may have up to 50 meV left. The size correction (after Kumagai and Oba) uses a static permittivity of 9.6 to 10.0 by axis.", "Only the nearest neighbours are listed, so longer bonds may be left out.", "A shallow level's depth isn't the hybrid's own, since the model takes its mass and permittivity from the study in r²SCAN.", "The remaining notes are on the crystal's structure and ground state.", "The gap in r²SCAN+rVV10 is typically 20 to 30% too narrow, by our tests."], "caution": "Some of these results are doubtful; see the notes after them.", "values": {"host_band_gap_eV": 1.73, "stable_charges": [1, 0], "transition_levels": [{"charges": "+1/0", "above_valence_band_eV": 1.71, "below_conduction_band_eV": 0.02, "kind": "shallow donor"}]}, "structure": {"cell": {"a": 4.135, "c": 20.51}, "sites": [["Cd", "3a", 0, 0, 0], ["Zn", "3a", 0, 0, 0.4974], ["Se", "3a", 0, 0, 0.1282], ["Se", "3a", 0, 0, 0.6161]], "relaxed_in": "r²SCAN+rVV10", "starting_structure": "a calculated one from the Materials Project"}, "ground_state": {"method": "r²SCAN+rVV10", "program": "our DFT code", "energy_above_hull_meV_per_atom": 27, "magnetic_order": "none"}, "notes_on_the_results": {"notes": ["VASP then ran HSE06 on two of the defect's structures and on the perfect cell, with the atoms held. Those are the states that were stable in r²SCAN or might become so, and the hybrid hasn't tested any other charge. The valence-band top is the perfect cell's highest level, moved by r²SCAN's step from its k-point to the true top, and the gap of 1.7 eV is HSE06's by our DFT code.", "As the Fermi level rises through the gap, the defect's charge goes from +1 to 0. (+1/0) is shallow: no deeper state of its electron was found, and a hydrogen-like model with a calculated band mass of 0.12 free-electron masses binds it by roughly 0.017 eV. No negative state was found to be stable in the gap.", "Counting from the valence-band top, the study from r²SCAN+rVV10's energies, in the same gap, has (+1/0) shallow, about 0.017 eV from the conduction-band bottom by a hydrogen-like model.", "At a charge of +1, it has 4 Se at 2.40 to 2.47 Å, where Zn had 4 Se at 2.43 to 2.50 Å.", "In HSE06 some of the charge is in a band at a charge of 0, so that state is left out.", "At a charge of −1 the extra electrons spread widely from each of the search's usual starting structures that settled in PBEsol, whose conduction band lies too low. So four distorted starting structures were relaxed again at a k-point where that band lies 0.69 eV higher. The lowest structure that kept those electrons localised was relaxed in r²SCAN+rVV10 at the usual k-point, and kept them there too.", "These further numbers aren't settled. A state at a charge of 0 isn't counted, since some of the charge is in a band. If it is counted, then by HSE06's own states, at +1 and 0, (+1/0) lies 0.68 eV inside the conduction band. The energy of so spread an electron depends on the cell. At its one k-point, the perfect crystal's lowest empty level lies 1.03 eV above the conduction-band bottom, and the electron gains up to 0.11 eV by exchange with itself.", "The remaining notes are on the crystal's structure and ground state.", "Another structure of this formula, one built by analogy in space group I-42d, lies 23 meV per atom below the crystal."], "on_the_method": {"known_error": "Twenty donors' levels were 0.13 eV from measured ones on average, but the eight deeper than 0.1 eV were 0.3 off and the worst 1.2."}}, "run_times": {"this_property": ["Our DFT code, r²SCAN single point, 2 runs (4 atoms): 5 s (108 k-points) and 7 s (392 k-points) on 4 vCPUs (AMD EPYC).", "Our DFT code, r²SCAN single point with band energies, 2 runs (4 atoms, 108 k-points): 4 s (bands at 3 k-points) and 7 s (bands at 68 k-points) on 4 vCPUs (AMD EPYC).", "Our DFT code, HSE06 single point (4 atoms, 196 k-points): 29 s on 16 vCPUs (Intel Xeon).", "Our DFT code, r²SCAN single point with band energies (4 atoms, 196 k-points, bands at 4 k-points): 8 s on 4 vCPUs (Intel Xeon).", "Our DFT code, r²SCAN DFPT Γ-point phonons, permittivity and Born charges with their ground state (4 atoms, 256 k-points, 864-point k-mesh for the density and further k-points of its own for the field's response): 17 s on 16 vCPUs (AMD EPYC).", "pydefect, finite-size charge corrections, 12 runs: 2 to 3 s each on 4 vCPUs (AMD EPYC), summing to 26 s.", "Its runs, timed or not, include those on the perfect crystal, and the semilocal search for the defect's structures."]}}